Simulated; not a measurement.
{"formula": "EuF2", "space_group": "Fm-3m", "property": "the optical frequencies, with the atoms that move in each", "method": {"name": "lattice dynamics at Γ, starting from the crystal as relaxed in rVV10", "program": "VASP 6.6.1", "run_in": "rVV10", "as_run": ["VASP calculated the vibrations at Γ from displacements in rVV10, for the relaxed crystal, in its magnetic order."], "in_general": "The harmonic frequencies at the zone centre of the primitive cell are calculated in the ground state's own method and magnetic order, for a metal or an insulator. They leave out the longitudinal shift, anharmonicity and the rest of the zone, so they can't show that a crystal is stable. Against 15 or more crystals' measurements, r²SCAN's and HSE06's highest frequency was typically 2 or 3% off, more if soft. Our DFT code gives the force constants, or VASP the forces on displaced atoms, from which our own scripts take them. The scripts impose the crystal's symmetry and the acoustic sum rule, and find the modes.", "caveats": ["The ground state's runs didn't search the filling of the open d or f shell, so a state of lower energy, perhaps with a gap, may have been missed."]}, "notes": ["VASP calculated the vibrations at Γ from displacements in rVV10, for the relaxed crystal, in its magnetic order."], "values": {"lowest_optical_vibration_at_Γ_in_cm⁻¹": 180, "highest_vibration_at_Γ_without_the_longitudinal_shift_in_cm⁻¹": 279}, "structure": {"cell": {"a": 5.833}, "sites": [["Eu", "4a", 0, 0, 0], ["F", "8c", 0.25, 0.25, 0.25]], "relaxed_in": "rVV10", "starting_structure": "a measured one from the Crystallography Open Database"}, "notes_on_the_results": {"notes": ["Optical vibrations at Γ in cm⁻¹, each with the element that has the largest share of its kinetic energy: 180 (×3, 80% F), 279 (×3, 100% F).", "Each element's frequency in cm⁻¹, if one of its atoms moved in every primitive cell, all in step, with the other atoms held, as a root mean square over sites and directions: Eu 81 and F 228. The root mean square of all the frequencies at Γ, with the three acoustic ones as zero, is 192 cm⁻¹."]}, "run_times": {"this_calculation": ["VASP, rVV10 forces in one displaced cell for Γ phonons, 2 runs (3 atoms, 16×16×16 k-mesh, spin-polarised): 3.8 to 5.8 min each on 16 vCPUs (Intel Xeon)."]}}